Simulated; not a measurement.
{"fragment": "Al(CH3)3Br", "formula": "AlC3H9Br", "face": "Al₃Sc(111)", "about": "Part of a network of reactions for the thermal atomic layer deposition of Al3Sc on itself. The slab was cut from the crystal at rev-vdW-DF2's lattice (a = 4.094 Å), and is 7.3 Å thick, with its lowest 50% of atoms held and Al and Sc outermost. In rev-vdW-DF2 it had the lowest surface energy of 9 endings of 5 low-index faces that aren't polar, each in its smallest cell, at chemical potentials midway between those of the film's equilibria with its two neighbouring solids. In rev-vdW-DF2's tests of this slab with Cl, CO and an adatom, a finer k-mesh than the energies' moved an energy of adsorption by up to 0.03 eV (2.3%), a wider cell (where the site was the same) by 0.04 eV (2.8%), and more held layers by 0.11 eV (7.6%), where the percentages are of those energies' mean size.", "method": "Plane-wave PAW DFT. rev-vdW-DF2 made the structures and vibrations, from starts that learned potentials proposed, and r²SCAN+rVV10, optB88-vdW and RPBE are single points on those structures. optB88-vdW is close kin to rev-vdW-DF2, so their agreement shows little, and RPBE has no dispersion, so it binds large fragments too weakly. A star marks what is adsorbed. Each fragment is alone in its cell on a clean face, where a film that grows is crowded and rough. Energies are electronic, with no zero-point energy unless they say so. The slab is Al48Sc16, with its lowest 32 atoms held, in a cell of 1.16 nm² by 27.5 Å, with a dipole correction. Its k-mesh is 2×2 shifted for structures and 3×3 shifted for energies, which are extrapolated from a Gaussian smearing of 0.2 eV. Each energy had a search for lower electronic states. rev-vdW-DF2's also tested for a magnet, and the other methods have spin only where it found one. Free molecules and solids were relaxed in rev-vdW-DF2 too, in cells and meshes of their own, and each method has one cutoff for them and the slab. Atoms count as bonded within 1.22 times the sum of their covalent radii plus 0.1 Å, and hollows of different stacking aren't told apart. Wavenumbers are with the slab held still, so by the reduced mass the stretch of a bond to one of its atoms is too low, by up to about half where that atom is much the lighter.", "search": "The learned potential PET-MAD relaxed 112 starts, which were made by docking it at random sites. It then tried 96 changes to the lowest. Another learned potential relaxed 144 more starts. DFT relaxed 5 of the proposed structures.", "known_errors": ["Against 9 binding energies of H, O and small molecules on Ru, Rh and Ir, derived from measurements, the mean absolute error was 0.33 eV (29% of the mean size) in rev-vdW-DF2, 0.49 (43%) in r²SCAN+rVV10, 0.33 (29%) in optB88-vdW and 0.29 (25%) in RPBE. In rev-vdW-DF2, all of them were too strong. RPBE's error is mostly that of NH₃ and two alkanes, which it binds too weakly or not at all. In rev-vdW-DF2, 7 differences between them of over 0.2 eV (0.61 on average) were 25% off, and 100% had the right sign. So rev-vdW-DF2 missed our pass mark (0.2 eV and 25%, with differences under 50% off and 85% right in sign). Trends between faces are barely tested. No measured case had a halogen, a precursor or a large ligand, or was on Mo or a compound.", "In all 26 whole reactions that were checked against tabulated enthalpies (of metal halides, carbonyls and RuO₄), all four methods put the way from the gaseous precursor to the film too far uphill, by a mean 1.6 to 1.9 eV a molecule (47% to 57% of the mean size). Their spread doesn't show this error, and how it's shared among the steps is unknown.", "A random 75 early fragments were searched again, about three times as hard and from another seed. In rev-vdW-DF2 that found a state over 0.1 eV lower (3% of a mean formation energy) in 6 of them, by at most 0.8 eV. The larger ones among them had had about 50 to 65 starts on PET-MAD, where later ones have 112."], "first_starts_that_became_something_else_on_PET-MAD": {"Al(CH3)3* + Br*": 60, "Al(CH3)2Br* + CH3*": 10, "Al(CH3)2* + CH3* + Br*": 1}, "formation_energy_eV": {"reaction": "Al(solid) + HBr(g) + 3 CH4(g) → Al(CH3)3Br* + 2 H2(g)", "rev-vdW-DF2": -0.53, "r²SCAN+rVV10": -0.46, "optB88-vdW": -0.86, "RPBE": 0.72, "range": "1.58 eV, 246% of their mean size (0.40 eV without RPBE)", "signs": "differ, but only by RPBE's"}, "in_rev-vdW-DF2": {"bonded": "Br to 1 Al and 1 Sc; C to 1 Sc", "bonds_to_the_slab_Å": {"Br2–Sc(s)": [2.77], "Br2–Al(s)": [2.78], "C7–Sc(s)": [2.79]}, "own_bonds_Å": {"Al1–Br2": 2.88, "Al1–C3": 1.97, "Al1–C7": 2.01, "Al1–C11": 1.96}, "bader_charge_e": -0.83, "bader_charges_e": {"Al1": 2.25, "Br2": -0.76, "C3": -0.72, "C7": -0.72, "C11": -0.71}, "work_function_eV": {"clean": 4.43, "with_it": 4.55}, "d_band_centre_of_the_bonded_atoms_when_clean_eV": 1.95, "largest_move_of_a_slab_atom_Å": 0.17, "wavenumbers_cm-1": "25 33 51 62 73 78 87 96 104 119 134 148 169 194 258 500 550 569 598 606 657 684 717 784 1067 1178 1184 1367 1393 1397 1401 1403 1410 2790 2875 2912 2924 2973 2983 2989 2998 3008", "poses_and_their_eV_above_it_on_the_structures_mesh": [["Br to 1 Al and 1 Sc; C to 1 Sc", 0.0], ["Br to 1 Al and 1 Sc; C to 1 Sc", 0.02]], "structure_Å": "Al1 0.00 0.00 3.86; Br2 2.16 0.91 2.18; C3 0.59 -1.87 3.97; H4 0.63 -2.35 2.98; H5 -0.12 -2.46 4.58; H6 1.58 -1.97 4.44; C7 -1.60 0.36 2.70; H8 -1.82 -0.55 2.10; H9 -2.51 0.61 3.28; H10 -1.37 1.24 2.06; C11 0.38 1.36 5.22; H12 1.40 1.26 5.64; H13 0.28 2.38 4.82; H14 -0.33 1.27 6.06; Sc(s) 3.70 0.42 -0.06; Al(s) 0.77 0.32 -0.15; Sc(s) -2.06 0.40 -0.06"}, "run_times": ["a search for a fragment's poses with the learned potential PET-MAD (78 atoms): 705 s on 16 vCPUs (Intel Xeon).", "relaxations with a learned potential, and not DFT (78 atoms): 20 s on one shared H100.", "rev-vdW-DF2 relaxation of a slab, 6 runs (64 to 78 atoms): 17 to 297 s each on 16 vCPUs (AMD EPYC).", "rev-vdW-DF2 single point on a slab, with a search for lower electronic states, 3 runs (64 to 78 atoms): 16 to 212 s each on 16 vCPUs (AMD EPYC).", "r²SCAN+rVV10 single point on a slab, with a search for lower electronic states, 2 runs (64 to 78 atoms): 80 to 87 s each on 16 vCPUs (AMD EPYC).", "optB88-vdW single point on a slab, with a search for lower electronic states, 2 runs (64 to 78 atoms): 23 to 42 s each on 16 vCPUs (AMD EPYC).", "RPBE single point on a slab, with a search for lower electronic states, 2 runs (64 to 78 atoms): 19 to 37 s each on 16 vCPUs (AMD EPYC).", "rev-vdW-DF2 force constants of an adsorbate by finite differences in the DFT code, 3 runs (78 atoms): 220 to 419 s each on 16 vCPUs (AMD EPYC, Intel Xeon)."]}